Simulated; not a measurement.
{"formula": "KBiGeS4", "space_group": "P2_1/c", "property": "band gap under pressure", "method": {"name": "r²SCAN+rVV10, from cells of slightly less and more volume with the shape and atoms relaxed, at 0 K", "program": "dft", "known_error": "In our tests of r²SCAN on nine mostly stiff crystals without moments, the gap's dE/d ln V was on average 1.0 eV from the measured one and its dE/dP 7 meV per GPa, though a soft crystal's error per GPa can be many times that."}, "notes": ["The slopes leave out spin–orbit coupling, which can change them.", "The remaining notes are on the crystal's structure and ground state.", "Without spin–orbit coupling, the gap in r²SCAN+rVV10 of a compound of Pb, Bi or Po can be far wider than the real one, as it is in PbTe and Bi₂Te₃.", "With spin–orbit coupling a gap in r²SCAN+rVV10 is usually too narrow, so it needn't be nearer the real one than the gap without."], "caution": "Some of these results are doubtful; see the notes after them.", "structure": {"cell": {"a": 6.587, "b": 6.751, "c": 17.085, "beta": 107.78}, "sites": [["K", "4e", 0.2266, 0.2486, 0.4655], ["Bi", "4e", 0.2627, 0.2012, 0.2184], ["Ge", "4e", 0.2906, 0.7335, 0.8448], ["S", "4e", 0.08, 0.7487, 0.4226], ["S", "4e", 0.0873, 0.6775, 0.7156], ["S", "4e", 0.4788, 0.5108, 0.1303], ["S", "4e", 0.5043, 0.0011, 0.1394]], "relaxed_in": "r²SCAN+rVV10", "starting_structure": "a measured one from the Crystallography Open Database"}, "values": {"gap_slope_with_pressure_meV_per_GPa": null, "gap_slope_with_log_volume_eV": null, "least_direct_gap_slope_with_log_volume_eV": null, "hydrostatic_bulk_modulus_GPa": 22.0}, "ground_state": {"method": "r²SCAN+rVV10", "program": "dft", "energy_above_hull_meV_per_atom": 0, "band_gap_eV": 2.11, "band_gap_with_spin_orbit_eV": 1.74, "magnetic_order": "none"}, "notes_on_the_results": {"notes": ["With 2% less and more volume (steps of 0.02 in ln V), and the shape and atoms relaxed, the pressure changes by +0.49 and −0.39 GPa, which is a bulk modulus of 22.0 GPa. Each 1% of volume changes a by 0.23%, b by 0.34% and c by 0.40%, and the angles too.", "The r²SCAN+rVV10 gap changes by −33 meV when squeezed and by +44 meV when stretched. Those make no single slope. The squeezed side alone gives a dE/d ln V of 1.66 eV and the stretched side 2.21, and neither counts as a result.", "The least direct gap changes by −35 meV when squeezed and by +46 meV when stretched. Those make no single slope. The squeezed side alone gives a dE/d ln V of 1.77 eV and the stretched side 2.32, and neither counts as a result."]}, "run_times": {"this_property": ["r²SCAN+rVV10 relaxation in a fixed cell, 9 runs (28 atoms, 60 k-points): from 55 s (4 steps) to 3.3 min (6 steps) on 16 vCPUs (Intel Xeon), summing to 15 min.", "r²SCAN+rVV10 single point with band energies, 3 runs (28 atoms, 18 k-points, bands at 29 k-points): 21 to 27 s each on 16 vCPUs (Intel Xeon), summing to 75 s.", "Together these used 4.4 vCPU-hours."]}}